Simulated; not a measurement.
{"formula": "Sc2P3N7", "space_group": "P-42_1m", "property": "refractive index and optical absorption", "method": {"name": "r²SCAN by independent particles, moved to HSE06's gap, without excitons, local fields, phonons or spin–orbit coupling", "program": "dft", "known_error": "In our tests on 54 crystals with direct gaps over 1.2 eV, it missed the refractive index measured below the gap by 3% on average, while Abbe numbers were about a quarter too high, and absorption near the edge was often only half the measured."}, "notes": ["Coordinates of k are in the reciprocal axes of the conventional cell.", "The remaining notes are on the crystal's structure and ground state.", "The gap in r²SCAN is typically 20 to 30% too narrow, by our tests."], "values": {"refractive_index_at_long_wavelengths": 2.24, "electronic_permittivity": 5.0, "refractive_index_at_589_nm": 2.29, "refractive_index_at_589_nm_by_polarisation": {"across c": 2.26, "along c": 2.35}, "birefringence_at_long_wavelengths": 0.079, "birefringence_at_589_nm": 0.089, "abbe_number": 31, "onset_of_direct_absorption_at_1_per_μm_eV": 4.76, "onset_above_band_gap_eV": 0.57, "onset_of_direct_absorption_at_10_per_μm_eV": 5.0, "direct_absorption_at_589_nm_per_μm": 0, "efficiency_of_an_ideal_solar_cell_0.5_μm_thick_by_direct_absorption_percent": 0.0}, "structure": {"cell": {"a": 7.218, "c": 4.793}, "sites": [["Sc", "4e", 0.1567, 0.6567, 0.4794], ["P", "2a", 0, 0, 0], ["P", "4e", 0.3562, 0.8562, 0.0384], ["N", "2c", 0, 0.5, 0.8105], ["N", "4e", 0.359, 0.859, 0.7095], ["N", "8f", 0.0901, 0.1597, 0.801]], "relaxed_in": "r²SCAN", "starting_structure": "a guess, made by putting other elements into another crystal's structure, and relaxing or resizing it with learned potentials"}, "ground_state": {"method": "r²SCAN", "program": "dft", "energy_above_hull_meV_per_atom": 0, "magnetic_order": "none"}, "notes_on_the_results": {"notes": ["Every transition is moved up by 1.06 eV, which makes the least direct gap 4.66 eV, as in HSE06. The band gap in HSE06 is 4.19 eV, and without phonons nothing is absorbed between the two.", "The transition across r²SCAN's least direct gap, at a point near k = (0.32, 0.32, 0.5), is forbidden or nearly so: its Kane energy 2|p|²/m is under 0.01 eV. The first transition at that point whose mean Kane energy is 1 eV or more lies 1.39 eV higher.", "Some polarisation reaches 1 per μm at 4.73 eV, and at 4.82 eV all of them do, a spread of 0.09 eV. By axis, it is first reached at 4.73 eV across c and 4.82 eV along c.", "Up to 12 eV, the mean ε₂, smoothed, has peaks of 7.6 at 7.5 eV and 4.9 at 10.0 eV.", "The onsets share the error of HSE06's gap. In our tests on crystals other than halides to which it gave 4 to 6 eV, HSE06 missed 14 measured band gaps by 0.4 eV on average, nearly always too narrow, and 28 edges of absorption by as much, either way."]}, "run_times": {"this_property": ["HSE06 single point with band energies (24 atoms, 36 k-points, bands at 6 k-points): 28 s on 16 vCPUs (AMD EPYC).", "r²SCAN single point with independent-particle optics, 2 runs (24 atoms, 72 k-points): 19 s (1 k-point for the optics, 58 empty bands) and 4.0 min (80 empty bands) on 4 vCPUs (AMD EPYC).", "Together these used 25 vCPU-minutes."]}}